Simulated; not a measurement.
{"formula": "Sr5Ta4O15", "space_group": "P-3c1", "property": "dielectric response", "method": {"name": "r²SCAN perturbation theory, at 0 K", "program": "dft", "known_error": "In our tests against measurements, in r²SCAN, electronic permittivities under 5, in transition metals' compounds, were typically 10% off (4 crystals), and static ones from 20 to 40 were 16% off (20, mostly measured at room temperature)."}, "notes": ["The indices and the reflectance, at normal incidence, hold well below the gap and above the vibrations, and the polarisability is by Clausius and Mossotti's relation. A single permittivity is a mean over directions, and the single index and the reflectance follow from the mean electronic permittivity. The principal indices are listed lowest first, and the birefringence is their spread.", "Tensors have x along a and y in the plane of a and b, and a Born tensor is that of the atom at its site's listed position, with a row for each direction of the field. An element's sites are numbered in the structure's order.", "The listed frequencies are harmonic, at Γ and transverse, with each degenerate set given once. Stability away from Γ wasn't calculated.", "The values leave out spin–orbit coupling.", "The remaining notes are on the crystal's structure and ground state.", "In a wide-gap oxide of Ti, V, Nb, Ta, Mo or W, the gap in r²SCAN is typically 0 to 15% below the measured edge of absorption, by our tests."], "caution": "The crystal's structure or ground state is in some doubt; see the notes after the results.", "values": {"static_permittivity": 34.1, "electronic_permittivity": 4.2, "ionic_permittivity": 29.9, "refractive_index": 2.05, "principal_refractive_indices": [1.972, 2.087, 2.087], "birefringence": 0.114, "reflectance_below_the_gap": 0.118, "electronic_polarisability_Å3_per_formula_unit": 39.4, "static_permittivity_tensor": [[41.9, 0, 0], [0, 41.9, 0], [0, 0, 18.4]], "electronic_permittivity_tensor": [[4.35, 0, 0], [0, 4.35, 0], [0, 0, 3.89]], "born_charges_e": [{"site": "Sr1", "mean": 2.39, "tensor": [[2.62, 0, 0], [0, 2.62, 0], [0, 0, 1.93]]}, {"site": "Sr2", "mean": 2.88, "tensor": [[2.72, -0.06, 0], [0.06, 2.72, 0], [0, 0, 3.2]]}, {"site": "Sr3", "mean": 2.5, "tensor": [[2.68, -0.14, 0], [0.14, 2.68, 0], [0, 0, 2.16]]}, {"site": "Ta1", "mean": 5.83, "tensor": [[6.21, -0.2, 0], [0.2, 6.21, 0], [0, 0, 5.06]]}, {"site": "Ta2", "mean": 7.0, "tensor": [[7.58, 0.34, 0], [-0.34, 7.58, 0], [0, 0, 5.82]]}, {"site": "O1", "mean": -2.86, "tensor": [[-1.87, 0, 0], [0, -4.2, -1.78], [0, -1.52, -2.5]]}, {"site": "O2", "mean": -2.34, "tensor": [[-1.68, 0.34, 0.18], [0.4, -3.21, -0.64], [0.32, -0.81, -2.13]]}, {"site": "O3", "mean": -2.7, "tensor": [[-1.77, -0.09, -0.05], [-0.18, -3.98, -1.51], [-0.12, -1.37, -2.36]]}], "infrared_active_frequencies_cm-1": [50, 78, 90, 110, 117, 119, 142, 143, 146, 158, 169, 172, 184, 205, 231, 241, 253, 268, 277, 288, 295, 345, 381, 413, 416, 423, 442, 567, 591, 597, 607, 683, 683, 835, 875], "permittivity_that_each_adds": [0.2, 8.21, 0.02, 1.61, 0.01, 0.41, 0.05, 0.6, 5.71, 0.01, 0.07, 0.01, 0.28, 4.93, 0.01, 3.39, 0.22, 0.22, 0.27, 0.41, 1.54, 0.06, 0.0, 0.0, 0.04, 0.0, 0.0, 0.59, 0.01, 0.25, 0.47, 0.19, 0.07, 0.0, 0.0], "other_optical_frequencies_cm-1": [38, 59, 77, 88, 90, 102, 112, 119, 121, 125, 127, 130, 143, 144, 149, 156, 161, 166, 170, 176, 185, 187, 198, 205, 208, 222, 223, 236, 243, 255, 256, 264, 273, 282, 306, 307, 330, 367, 395, 407, 423, 427, 427, 431, 435, 437, 442, 567, 591, 596, 677, 677, 750, 793, 797, 835, 861, 862, 876], "highest_polar_longitudinal_frequency_cm-1": 876}, "measured": ["Measured on Sr5Ta4O15 (P-3m1): static permittivity 41 (ceramic, at 5.99 GHz).", "Measured on Sr5Ta4O15 (phase not stated): static permittivity 43.5 (ceramic, microwave frequency)."], "structure": {"cell": {"a": 5.661, "c": 23.057}, "sites": [["Sr", "2a", 0, 0, 0.25], ["Sr", "4d", "1/3", "2/3", 0.0281], ["Sr", "4d", "1/3", "2/3", 0.3601], ["Ta", "4c", 0, 0, 0.0921], ["Ta", "4d", "1/3", "2/3", 0.1978], ["O", "6f", 0.4594, 0, 0.25], ["O", "12g", 0.1012, 0.3317, 0.4439], ["O", "12g", 0.1209, 0.3304, 0.6546]], "relaxed_in": "r²SCAN", "starting_structure": "a calculated one from the Materials Project"}, "ground_state": {"method": "r²SCAN", "program": "dft", "energy_above_hull_meV_per_atom": 0, "magnetic_order": "none"}, "notes_on_the_results": {"notes": ["Of the 29.9 that the ions add to the mean permittivity, 8.21 comes from the vibration at 78 cm⁻¹ (kinetic energy 38% O, 34% Sr and 29% Ta), 5.71 from that at 146 cm⁻¹ (65% Sr and 30% O) and 4.93 from that at 205 cm⁻¹ (47% Ta and 45% O). The lowest vibration that adds 0.1 or more is at 50 cm⁻¹ (43% Sr, 42% Ta and 15% O), and adds 0.20. The polar vibrations' mean frequency, weighted by what each adds and taken over inverse squares, is 119 cm⁻¹.", "The lowest optical vibration's kinetic energy is 54% Ta, 24% Sr and 21% O, and the highest one's 100% O.", "The structure's symmetry forbids piezoelectricity.", "The remaining notes are on the crystal's structure and ground state.", "Learned potentials relaxed some other structures of this formula and put them higher, and DFT didn't calculate them, so one may still be lower."]}, "run_times": {"this_property": ["r²SCAN DFPT Γ-point phonons, permittivity and Born charges with their ground state (48 atoms, 16 k-points, further k-points of its own for the field's response): 3.8 min on 16 vCPUs (AMD EPYC)."]}}